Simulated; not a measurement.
{"formula": "Sr5Bi2O2", "space_group": "P4/mmm", "property": "Seebeck coefficient against doping and temperature", "of": {"carriers": "holes"}, "method": {"name": "Boltzmann equation at a constant relaxation time, on r²SCAN's bands with spin–orbit coupling and without rVV10", "program": "The DFT code and BoltzTraP2 26.3.1", "known_error": "In our tests on 18 doped crystals with gaps under 1 eV in r²SCAN, it missed 76 measured coefficients by 24 μV/K in the median, and nine in ten by under 100. Our checks add no k-points between the lines that a note describes, so a value can occasionally be off by several times what they show, above all where many bands cross near an edge, as in a supercell."}, "notes": ["Each mass is that of one parabolic band with as many holes and the same conductivity or Seebeck coefficient. Those are of the holes alone, and count the undoped crystal's own among them.", "The values without an axis are for grains of all orientations side by side.", "While one sign of carrier conducts, the coefficient depends on how the relaxation time changes with energy, and not on its length. The second set of values has scattering in proportion to the density of states, which in doped crystals missed measurements by more, nearly always falling short, and sometimes had the wrong sign.", "Doping only moves the Fermi level in the static crystal's bands, which is crude at 10²¹ per cm³. Phonon drag and polarons are left out, and whether the crystal can be so doped or so heated isn't calculated.", "The remaining notes are on the crystal's structure and ground state.", "The ground state's two gaps alone don't show whether spin–orbit coupling has inverted the bands.", "Without spin–orbit coupling, the gap in r²SCAN+rVV10 of a compound of Pb, Bi or Po can be far wider than the real one, as it is in PbTe and Bi₂Te₃.", "With spin–orbit coupling a gap in r²SCAN+rVV10 is usually too narrow, unless the bands are inverted, so it needn't be nearer the real one than the gap without."], "caution": "Some of these results are doubtful; see the notes after them.", "values": {"net_doping_per_cm3": [1e+18, 1e+19, 1e+20, 1e+21], "seebeck_coefficient_microvolt_per_K": {"300 K": [295, 129, 61, null], "600 K": [399, 234, 112, null], "900 K": [137, 296, 156, null]}, "seebeck_coefficient_with_scattering_by_density_of_states_microvolt_per_K": {"300 K": [235, 68, 10, null], "600 K": [316, 141, 27, null], "900 K": [126, 192, 54, null]}, "seebeck_coefficient_by_axis_microvolt_per_K": {"a": {"300 K": [293, 126, 55, null], "600 K": [403, 225, 104, null], "900 K": [317, 295, 149, null]}, "c": {"300 K": [316, 159, 80, null], "600 K": [379, 289, 138, null], "900 K": [-179, 300, 183, null]}}, "conductivity_over_relaxation_time_1e18_per_ohm_m_s": {"300 K": [0.14, 1.3, 8.7, null], "600 K": [0.12, 1.1, 8.2, null], "900 K": [0.25, 0.91, 7.3, null]}, "conductivity_over_relaxation_time_by_axis_1e18_per_ohm_m_s": {"a": {"300 K": [0.2, 1.7, 10, null], "600 K": [0.15, 1.4, 9.5, null], "900 K": [0.24, 1.1, 8.4, null]}, "c": {"300 K": [0.043, 0.42, 5.8, null], "600 K": [0.051, 0.47, 5.4, null], "900 K": [0.27, 0.52, 4.9, null]}}, "undoped_seebeck_coefficient_microvolt_per_K": {"300 K": 31, "600 K": -3, "900 K": -14}, "undoped_seebeck_coefficient_with_scattering_by_density_of_states_microvolt_per_K": {"300 K": 264, "600 K": 92, "900 K": 18}, "undoped_seebeck_coefficient_by_axis_microvolt_per_K": {"a": {"300 K": 608, "600 K": 336, "900 K": 238}, "c": {"300 K": -769, "600 K": -424, "900 K": -294}}, "undoped_conductivity_over_relaxation_time_1e18_per_ohm_m_s": {"300 K": 0.00011, "600 K": 0.028, "900 K": 0.23}, "undoped_conductivity_over_relaxation_time_by_axis_1e18_per_ohm_m_s": {"a": {"300 K": 9.4e-05, "600 K": 0.023, "900 K": 0.18}, "c": {"300 K": 0.00014, "600 K": 0.037, "900 K": 0.33}}, "undoped_carriers_of_each_sign_per_cm3": {"300 K": 390000000000000.0, "600 K": 1.2e+17, "900 K": 1.2e+18}, "fermi_level_below_the_valence_band_top_eV": {"300 K": [-0.02, 0.06, 0.23, null], "600 K": [-0.11, 0.02, 0.21, null], "900 K": [-0.19, -0.05, 0.17, null]}, "conductivity_mass_in_electron_masses": {"300 K": [0.2, 0.22, 0.32, null], "600 K": [0.25, 0.26, 0.35, null], "900 K": [0.31, 0.32, 0.39, null]}, "seebeck_mass_in_electron_masses": {"300 K": [0.21, 0.23, 0.45, null], "600 K": [0.28, 0.3, 0.44, null], "900 K": [0.36, 0.37, 0.47, null]}, "highest_power_factor_over_relaxation_time_1e10_W_per_m_K2_s": {"300 K": 3.2, "600 K": 10, "900 K": 19}, "doping_at_that_power_factor_per_cm3": {"300 K": 1e+20, "600 K": 1e+20, "900 K": 2e+20}, "seebeck_coefficient_at_that_power_factor_microvolt_per_K": {"300 K": 58, "600 K": 101, "900 K": 128}, "with_a_coefficient_of_at_least_100_microvolt_per_K": {"highest_power_factor_over_relaxation_time_1e10_W_per_m_K2_s": {"300 K": 2.2}, "doping_at_that_power_factor_per_cm3": {"300 K": 2e+19}, "seebeck_coefficient_at_that_power_factor_microvolt_per_K": {"300 K": 101}}, "gap_of_these_bands_eV": 0.47}, "structure": {"cell": {"a": 5.063, "c": 10.015}, "sites": [["Sr", "1a", 0, 0, 0], ["Sr", "4i", 0, 0.5, 0.2794], ["Bi", "1c", 0.5, 0.5, 0], ["Bi", "1d", 0.5, 0.5, 0.5], ["O", "2g", 0, 0, 0.2404]], "relaxed_in": "r²SCAN+rVV10", "starting_structure": "a calculated one from the Alexandria database"}, "ground_state": {"method": "r²SCAN+rVV10", "program": "dft", "energy_above_hull_meV_per_atom": 61, "magnetic_order": "none"}, "notes_on_the_results": {"notes": ["The undoped crystal's own electrons and holes change the coefficient by 10 μV/K or more up to 10¹⁸ per cm³ at 600 K and up to 10¹⁹ at 900 K, and the second set's often at heavier doping and lower temperature too. Those values hang on the gap, and on giving electrons and holes the same relaxation time. r²SCAN usually makes a gap too narrow. HSE06 gives these bands a gap of 0.63 eV.", "The bands have a gap of 0.47 eV, against a gap of 0.98 eV without spin–orbit coupling.", "Within 0.3 eV of their top, the valence bands have maxima at Γ (one valley) and at Γ (one valley, 0.16 eV lower).", "The sums count the calculated bands' states within 1.2 eV of the band edges, with BoltzTraP2's limit on the Fermi function's argument (fd._FD_XMAX) set to 60. For the second set, our script finds the mean squared velocity at each energy in bins of 0.005 meV, on up to eight randomly shifted k-meshes.", "BoltzTraP2 interpolated the bands from 510 k-points that symmetry leaves distinct, and misses further points near the edges by about 1 meV. The crystal's lattice planes lie up to 10.0 Å apart, so each k-point near a band edge was put on a line of 16 across the zone, at right angles to those planes. As a check, the sums were repeated with lines of half as many, and with a Fourier series that is smoother from one line to the next, each time with other random shifts. That changes the given tables of Seebeck coefficients and conductivities by 3% or less, with a coefficient's size taken as at least 86 μV/K and at most 500.", "The undoped values hang on the gap, and the coefficient above all on the assumption that electrons and holes have the same relaxation time. At 600 and 900 K the two sets disagree even in its sign, so the bands alone don't settle it. At 300 K they hold only for a perfect crystal, since a real one's defects can outnumber so few carriers.", "A null Seebeck coefficient at one doping is where the Fermi level would lie over 0.5 eV beyond the gap, which wasn't calculated.", "The highest power factor is sought among the dopings of 10¹⁷ to 10²¹ per cm³ that give the coefficient the carriers' own sign, and leave the Fermi level within 0.5 eV of the gap. At 300 K its coefficient is under 100 μV/K in size, so the carriers' own conduction of heat would leave a poor thermoelectric."]}, "run_times": {"this_property": ["r²SCAN single point, 2 runs (9 atoms): 6 s (75 k-points) and 7 s (144 k-points) on 4 vCPUs (AMD EPYC).", "r²SCAN single point with band energies, 2 runs (9 atoms, 100 k-points): 7 s (bands at 3 k-points) and 15 s (bands at 70 k-points) on 4 vCPUs (AMD EPYC).", "r²SCAN+SOC single point with band energies, 4 runs (9 atoms, 64 k-points): from 10 s (bands at 45 k-points) to 17 s (bands at 36 k-points) on 16 vCPUs (AMD EPYC), summing to 51 s.", "r²SCAN+SOC single point with band energies, 2 runs (9 atoms, 64 k-points): 36 s (bands at 206 k-points) and 45 s (bands at 205 k-points) on 16 vCPUs (Intel Xeon).", "BoltzTraP2, band interpolation and Boltzmann transport, 3 runs (9 atoms, 6 bands): from 10 s (326 irreducible k-points) to 16 s (510 irreducible k-points) on 4 vCPUs (AMD EPYC), summing to 41 s.", "BoltzTraP2, band interpolation and search for valleys (9 atoms, 6 bands, 105 irreducible k-points): 5 s on 4 vCPUs (AMD EPYC).", "Together these used 41 vCPU-minutes."]}}